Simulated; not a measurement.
{"formula": "Mg2Al2Se5", "space_group": "P-3m1", "property": "relaxed structure and formation energy", "method": {"name": "r²SCAN+rVV10", "program": "dft", "known_error": "On layered crystals in our tests, it missed measured formation enthalpies by 0.08 eV per atom and volumes by 1.9% on average. Its competing phases and elements may have used any of our builds. Put on one zero, their energies agreed within 0.13 meV per atom in nine of ten, but about one magnetic run in fifty ended in another state."}, "notes": ["A learned potential took the relaxation's first steps, and DFT finished it. No distortion of lower symmetry was looked for, except any that an order of spins or orbitals brings, so the crystal may be unstable against one.", "The hull is built from a list of measured and predicted phases of these elements, in the same method. Most of those were relaxed by a learned potential and then loosely by DFT, which in a few left the potential's cell as it was.", "A label such as Se1 counts that element's sites, in the structure's order.", "The formation energy is relative to hcp Mg, fcc Al and trigonal Se.", "Our list of phases has no other structure of this formula, so none was compared.", "The gap in r²SCAN+rVV10 is typically 20 to 30% too narrow, by our tests."], "structure": {"cell": {"a": 3.873, "c": 16.034}, "sites": [["Mg", "2d", "1/3", "2/3", 0.099], ["Al", "2d", "1/3", "2/3", 0.67], ["Se", "1a", 0, 0, 0], ["Se", "2d", "1/3", "2/3", 0.3956], ["Se", "2d", "1/3", "2/3", 0.8126]], "relaxed_in": "r²SCAN+rVV10", "before_relaxation": {"source": "a calculated one from the Materials Project", "space_group": "P-3m1", "cell": {"a": 3.887, "c": 16.336}, "sites": [["Mg", "2d", "1/3", "2/3", 0.0968], ["Al", "2d", "1/3", "2/3", 0.676], ["Se", "1a", 0, 0, 0], ["Se", "2d", "1/3", "2/3", 0.3883], ["Se", "2d", "1/3", "2/3", 0.8159]]}}, "values": {"formation_energy_eV_per_atom": -1.206, "energy_above_hull_meV_per_atom": 17, "cohesive_energy_eV_per_atom": 3.94, "band_gap_eV": 1.82, "gap_is_direct": true, "least_direct_gap_eV": 1.82, "density_g_per_cm3": 3.97, "volume_Å3_per_atom": 23.14, "magnetic_order": "none", "dimensions_of_bonding": 2, "is_polar": false, "nearest_neighbours_Å": {"Al–Se": 2.29, "Mg–Se": 2.65}, "neighbours": {"Mg": "6 Se (3 at 2.65 and 3 at 2.74 Å) [MgSe₆ octahedron]", "Al": "4 Se (1 at 2.29 and 3 at 2.47 Å) [AlSe₄ tetrahedron, angles 103 to 115°]", "Se1": "6 Mg at 2.74 Å", "Se2": "3 Al at 2.47 Å", "Se3": "1 Al at 2.29 Å and 3 Mg at 2.65 Å"}, "shortest_distances_of_other_pairs_Å": {"Mg–Mg": 3.87, "Al–Al": 3.87}, "lowest_mixture_of_other_formulas": [{"formula": "MgAl2Se4", "space_group": "I-4", "share_of_atoms": 0.778, "formation_energy_eV_per_atom": -1.151, "structure_is_by_analogy": true}, {"formula": "MgSe", "space_group": "Fm-3m", "share_of_atoms": 0.222, "formation_energy_eV_per_atom": -1.473, "structure_is_from": "the Materials Project"}], "energy_above_that_mixture_meV_per_atom": 17}, "notes_on_the_results": {"notes": ["Through its 6 Se, Mg shares edges with 9 Mg, and corners with 3 Mg (Mg–Se–Mg 180°) and 3 Al. Through its 4 Se, Al shares corners with 3 Mg and 6 Al (Al–Se–Al 103°).", "The strongest bonds, judged by their lengths, form layers, and the shortest contact between those is Se–Se at 4.03 Å.", "No moments survive from a start with parallel spins.", "The band gap is direct, at Γ."]}, "run_times": {"relaxation_and_ground_state": ["r²SCAN+rVV10 single point (9 atoms, 72 k-points, spin-polarised): 12 s on 4 vCPUs (AMD EPYC).", "r²SCAN+rVV10 relaxation (9 atoms, 72 k-points, 7 steps): 19 s on 4 vCPUs (AMD EPYC).", "r²SCAN+rVV10 relaxation (9 atoms, 225 k-points, 2 steps): 6 s on 16 vCPUs (AMD EPYC).", "r²SCAN+rVV10 single point with band energies, 2 runs (9 atoms, 72 k-points): 4 s (bands at 3 k-points) and 7 s (bands at 55 k-points) on 4 vCPUs (AMD EPYC).", "Together these used 4.4 vCPU-minutes."]}}